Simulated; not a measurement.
{"formula": "NaCaAsO4", "space_group": "Pnma", "property": "effective masses", "method": {"name": "r²SCAN without spin–orbit coupling or phonons, as the bare bands' conductivity masses, averaged over each edge's carriers at 300 K", "program": "The DFT code and BoltzTraP2 26.3.1", "known_error": "We have no test on bands as narrow as its holes', whose masses depend strongly on the functional, and whose real carriers often hop as small polarons, while in our tests the electrons' masses of 12 semiconductors were 8% off HSE06's."}, "notes": ["A carrier's mass is the harmonic mean over directions.", "The distance to the next band is the least at one k-point, among the states within 0.1 eV of the edge.", "The remaining notes are on the crystal's structure and ground state.", "The gap in r²SCAN is typically 20 to 30% too narrow, by our tests."], "caution": "The crystal's structure or ground state is in some doubt; see the notes after the results.", "structure": {"cell": {"a": 11.475, "b": 6.64, "c": 5.22}, "sites": [["Na", "4a", 0, 0, 0], ["Ca", "4c", 0.2198, 0.25, 0.4934], ["As", "4c", 0.4028, 0.25, 0.9307], ["O", "4c", 0.0399, 0.25, 0.6868], ["O", "4c", 0.397, 0.25, 0.2522], ["O", "8d", 0.1673, 0.5503, 0.2943]], "relaxed_in": "r²SCAN", "starting_structure": "a measured one from the Crystallography Open Database"}, "values": {"electron_mass_mₑ": 0.5, "electron_masses_by_direction_mₑ": {"along c": 0.48, "along a": 0.5, "along b": 0.53}, "electron_density_of_states_mass_mₑ": 0.49, "effective_density_of_conduction_states_at_300_K_per_cm3": 8.7e+18, "conduction_bottom_at": "Γ", "distance_to_the_next_conduction_band_eV": 1.16, "hole_mass_mₑ": 6.8, "hole_masses_by_direction_mₑ": {"along b": 2.9, "along a": 16, "along c": 33}, "hole_density_of_states_mass_mₑ": 9.3, "effective_density_of_valence_states_at_300_K_per_cm3": 7.2e+20, "valence_top_at": "Γ", "distance_to_the_next_valence_band_eV": 0.0}, "ground_state": {"method": "r²SCAN", "program": "dft", "energy_above_hull_meV_per_atom": 0, "magnetic_order": "none"}, "notes_on_the_results": {"notes": ["The remaining notes are on the crystal's structure and ground state.", "Learned potentials relaxed some other structures of this formula and put them higher, and DFT didn't calculate them, so one may still be lower."]}, "run_times": {"this_property": ["r²SCAN single point with band energies, 5 runs (28 atoms, 24 k-points): from 14 s (bands at 36 k-points) to 35 s (bands at 320 k-points) on 16 vCPUs (AMD EPYC), summing to 2.1 min.", "BoltzTraP2, band interpolation and Boltzmann transport (28 atoms, 13 bands, 276 irreducible k-points): 5 s on 4 vCPUs (Intel Xeon).", "Together these used 34 vCPU-minutes."]}}